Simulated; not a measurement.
{"formula": "Cu2HgSiSe2S2", "space_group": "Fmm2", "property": "doping limits", "method": {"name": "r²SCAN supercells of the charged native defects, at one k-point, corrected for their size, and set against HSE06's band edges", "program": "VASP 6.6.1, with our DFT code for the band edges and the permittivity, and pydefect 0.10.1 for the correction", "known_error": "Where two crystals' limits differed by 0.75 eV or more, the one with the lower value had reached the higher measured carrier density in 26 of 26 p-type pairs, mostly against three oxides, and 36 of 47 n-type ones, and in wide gaps the limits can be too hopeful by 0.7 eV or more."}, "notes": ["A limit is the Fermi level at which the first of these native defects costs nothing, and says nothing of whether a dopant dissolves or is shallow.", "The remaining notes are on the crystal's structure and ground state.", "r²SCAN puts Cu's and Ag's filled d levels too high, so such a compound's gap is typically 0.6 to 1.1 eV too narrow, and can close."], "caution": "Some of these results are doubtful; see the notes after them.", "values": {"host_band_gap_eV": 1.32, "p_type_limit_above_valence_band_eV": 0.15, "n_type_limit_below_conduction_band_eV": 0.44, "growth_for_these_limits": "the only one that competing phases leave"}, "structure": {"cell": {"a": 7.92, "b": 7.962, "c": 10.574}, "sites": [["Cu", "8b", 0.25, 0.25, 0], ["Hg", "4a", 0, 0, 0.2376], ["Si", "4a", 0, 0, 0.7272], ["Se", "8c", 0, 0.2195, 0.8681], ["S", "8d", 0.2167, 0, 0.6043]], "relaxed_in": "r²SCAN", "starting_structure": "a calculated one from the Open Quantum Materials Database"}, "ground_state": {"method": "r²SCAN", "program": "our DFT code", "energy_above_hull_meV_per_atom": 23, "magnetic_order": "none"}, "notes_on_the_results": {"notes": ["The limits are from vacancies of Cu, Hg, Si, Se and S; the vacancy of a whole SiSe₂S₂ ion; interstitial Cu, Hg, Si, Se and S; the antisites S on Cu, S on Hg, S on Si, Se on Cu, Se on Hg, Se on Si, Cu on S, Cu on Se, Hg on S, Hg on Se, Hg on Cu, Si on Cu, Si on Hg, Cu on Hg, Cu on Si, Si on S and Si on Se. Net charges are in brackets, with any spin. With its electrons paired, each is taken at its usual charges, or, if it has none, at growing charges of both signs, up to one that is too great for it, and beyond 4 only as far as its ions' full charges lead. Unpaired electrons are tried where one of those states has a level for them. A listed state needn't be the defect's stable one anywhere in the gap, and at a high charge may include carriers that the host traps beside it. No molecular ion was calculated as an interstitial. The supercell has 48 atoms, and its images lie 10.3 Å apart. There, at one mean-value k-point, away from Γ, VASP relaxed 100 defect structures with PBEsol, and then, with r²SCAN, each defect's best at each charge that it held. A relaxation stops, often at its first step in the second functional, once it is predicted to gain under 4 meV more in the first or 8 meV in the second, and that gain is counted. One that runs out of steps may have up to 50 meV left. The size correction (after Kumagai and Oba) uses a static permittivity of 10.9 to 17.2 by axis, from our DFT code's perturbation theory with r²SCAN. That functional gives this crystal a direct gap of only 0.53 eV, so the permittivity is a rough one, from a coarse k-mesh that avoids the points of high symmetry.", "Aligned by the mean electrostatic potential, HSE06's valence-band top lies 0.66 eV below r²SCAN's, and its conduction-band bottom 0.12 eV above r²SCAN's, whose gap is 0.54 eV with the supercell's settings. These values leave out spin–orbit coupling, which hardly changes the ground state's gap. The chemical potentials are bounded by the crystal's competing phases, calculated in our DFT code with r²SCAN at 0 K. Any lower form of its own formula is ignored. These energies put the crystal 23 meV per atom above its competing phases of other formulas, which is within the functional's error, so it is taken as level with them, which narrows the chemical potentials' range or fixes them.", "p-type limit: 0.15 eV, counted from the valence-band top into the gap. With the Fermi level there, Hg on Cu (+) costs nothing. By HSE06's edges that is too near the edge to tell whether p-type doping is hindered. This is with chemical potentials, counted from the elements at 0 K, of −0.09 eV for Cu, 0.00 eV for Hg, −0.55 eV for Si, −0.52 eV for Se and −0.88 eV for S, in equilibrium with elemental Hg, solid HgSe from the Materials Project, solid Cu₅Si₂S₇ (structure by analogy), solid Hg₂SiSe₄ (structure by analogy) and solid Cu₂HgSiSe₄ from the Materials Project. The limit depends on how stable solid Hg₂SiSe₄ really is, for which only a predicted structure was used.", "In that growth, with the Fermi level at the valence-band top, the formation energies, in the order in which the donors would pin it, are −0.15 eV for Hg on Cu (+), −0.02 eV for Hg on S (2+), 0.13 eV for Hg on Se (2+), 0.28 eV for Si on Cu (3+), 0.38 eV for Si on Hg (2+), 0.29 eV for interstitial Cu (+), 1.46 eV for interstitial Si (4+), 0.75 eV for the S vacancy (2+), 1.86 eV for the SiSe₂S₂ vacancy (4+), 1.00 eV for the Se vacancy (2+), 1.19 eV for interstitial Hg (2+), 2.15 eV for interstitial Si (3+, spin 1/2), 0.77 eV for Hg on S (+, spin 1/2), 0.96 eV for Hg on Se (+, spin 1/2), 1.08 eV for Si on Hg (+, spin 1/2), 3.56 eV for Se on Cu (3+), 1.37 eV for Cu on Se (+), 1.40 eV for Cu on S (+), 3.03 eV for Se on Hg (2+), 1.73 eV for interstitial Hg (+, spin 1/2), 3.73 eV for Se on Si (2+), 4.29 eV for S on Si (2+), 2.30 eV for Se on Cu (+), 2.63 eV for Se on Si (+, spin 1/2), 2.75 eV for S on Cu (+) and 3.23 eV for S on Si (+, spin 1/2). Where a defect costs more at a greater charge, by these energies it never takes that charge with the Fermi level in the gap. Hg on Cu (+) has 2 S at 2.57 Å and 2 Se at 2.63 Å, where Cu had 2 S at 2.29 Å and 2 Se at 2.43 Å.", "n-type limit: 0.44 eV, counted from the conduction-band bottom into the gap. With the Fermi level there, Cu on Hg (−) costs nothing. This is in the same growth. The limit depends on how stable solid Hg₂SiSe₄ really is, for which only a predicted structure was used.", "In that growth, with the Fermi level at the conduction-band bottom, the formation energies, in the order in which the acceptors would pin it, are −0.44 eV for Cu on Hg (−), −0.29 eV for the Cu vacancy (−), −0.28 eV for the Hg vacancy (2−), 0.65 eV for Cu on Si (2−, spin 1/2), 1.02 eV for Cu on Si (3−), 2.43 eV for the Si vacancy (4−), 2.28 eV for Cu on Se (3−), 1.53 eV for the S vacancy (2−), 1.62 eV for the Se vacancy (2−), 2.68 eV for the Si vacancy (3−, spin 1/2), 2.89 eV for Cu on S (3−), 2.00 eV for Cu on Se (2−, spin 1/2), 2.10 eV for Si on S (2−), 2.24 eV for Si on Se (2−), 1.14 eV for the S vacancy (−, spin 1/2), 1.15 eV for the Se vacancy (−, spin 1/2), 4.67 eV for Hg on Se (4−), 3.63 eV for Hg on Se (3−, spin 1/2), 2.50 eV for Hg on S (2−), 2.51 eV for Cu on S (2−, spin 1/2), 2.52 eV for Hg on Se (2−), 3.09 eV for interstitial S (2−), 3.44 eV for interstitial Se (2−), 1.91 eV for Si on Se (−, spin 1/2), 1.93 eV for Si on S (−, spin 1/2), 1.93 eV for Cu on S (−), 1.95 eV for Cu on Se (−), 2.04 eV for Hg on Se (−, spin 1/2), 2.13 eV for Hg on S (−, spin 1/2), 3.04 eV for interstitial S (−, spin 1/2) and 3.33 eV for interstitial Se (−, spin 1/2). Where a defect costs more at a greater charge, by these energies it never takes that charge with the Fermi level in the gap. Cu on Hg (−) has 2 S at 2.35 to 2.40 Å and 2 Se at 2.43 to 2.47 Å, where Hg had 2 Se at 2.63 Å and 2 S at 2.65 Å.", "S on Cu (3+), S on Cu (2+), S on Hg (4+), S on Hg (2+), S on Hg (3+), S on Hg (+), Se on Cu (2+), Se on Hg (4+), Se on Hg (+), Se on Hg (3+), Cu on S (3+), Cu on S (2+), Cu on Se (3+), Cu on Se (2+), Hg on S (4+), Hg on S (3+), Hg on Se (4+) and Hg on Se (3+) are left out, since each doesn't hold that charge here, and takes electrons from the valence band or from distant atoms. Hg on S (4−) is left out, since it doesn't hold that charge here, and gives electrons to the conduction band or to distant atoms. Whether a defect holds a charge was tested only in PBEsol or r²SCAN, so a state that is left out might be held with the Fermi level between r²SCAN's band edge and HSE06's. The p-type limit lies beyond r²SCAN's own band edge, so such a state could pin the Fermi level sooner. A hole or an electron in a wide orbital that is made of a band's own states is taken to move with that band's edge from r²SCAN to HSE06. The formation energies above include that change, which is 1.32 eV for S on Si (2+), 1.32 eV for Se on Cu (3+), 1.32 eV for Se on Hg (2+), 1.32 eV for Se on Si (2+), 0.66 eV for the Si vacancy (3−, spin 1/2), 0.23 eV for Hg on Se (2−), 0.47 eV for Hg on Se (4−), 0.12 eV for Hg on Se (−, spin 1/2) and 0.35 eV for Hg on Se (3−, spin 1/2)."]}, "run_times": {"this_property": ["Our DFT code, r²SCAN single point (8 atoms, 4×4×4 k-mesh): 5 s on 4 vCPUs (AMD EPYC).", "Our DFT code, HSE06 single point with band energies (8 atoms, 5×5×5 k-mesh, bands at 2 k-points): 83 s on 16 vCPUs (AMD EPYC).", "Our DFT code, r²SCAN single point with band energies (8 atoms, 5×5×5 k-mesh, bands at 4 k-points): 11 s on 4 vCPUs (AMD EPYC).", "Our DFT code, r²SCAN DFPT permittivity and Born charges with their ground state (8 atoms, 4×4×4 k-mesh): 7.1 min on 4 vCPUs (AMD EPYC).", "Our DFT code, r²SCAN DFPT Γ-point phonons with their ground state (8 atoms, 4×4×4 k-mesh): 27 s on 16 vCPUs (AMD EPYC).", "pydefect, finite-size charge corrections, 161 runs: 2 to 5 s each on 4 vCPUs (AMD EPYC), summing to 6.5 min.", "Its runs, timed or not, include those on the perfect crystal, and any on an element, but not those behind its hull of competing phases."]}}